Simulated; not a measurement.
{"formula": "CuGeF6", "space_group": "P2_1/c", "property": "magnetic ground state among collinear orders", "method": {"name": "r²SCAN", "program": "dft", "known_error": "On insulators without a U in our tests, it told rightly whether a magnet has a net moment or is an antiferromagnet in 124 of 135, missed measured ordered moments by 0.4 μB on average, and gave an order to 9 of 22 that really have none. Its competing phases and elements may have used any of our builds. Put on one zero, their energies agreed within 0.13 meV per atom in nine of ten, but about one magnetic run in fifty ended in another state."}, "notes": ["The moments are spins alone, and a site's is that within a sphere whose radius is about 0.4 of its atom's shortest bond.", "A label such as F4 counts that element's sites, in the structure's order."], "caution": "Some of these results are doubtful; see the notes after them.", "values": {"magnetic_order": "ferromagnetic", "kind_of_order_is_decided_in_this_method": false, "net_moment_μB_per_formula_unit": 1.0, "magnetisation_T": 0.13, "site_moments_μB": {"Cu": 0.8, "F4": 0.04, "F3": 0.04, "F6": 0.04, "F1": 0.04}, "list_of_orders_from_another_structure_or_filling": [{"order": "spins opposed in 2/3 of the Cu–Cu pairs at 4.81 Å, half at 5.29 Å and half at 7.15 Å", "energy_meV_per_magnetic_atom": -101}, {"order": "spins opposed in 2/3 of the Cu–Cu pairs at 4.81 Å, 1/3 at 5.29 Å and all at 7.15 Å", "energy_meV_per_magnetic_atom": -101}, {"order": "spins opposed in 2/3 of the Cu–Cu pairs at 4.81 Å, 2/3 at 5.29 Å and none at 7.15 Å", "energy_meV_per_magnetic_atom": -100}, {"order": "spins opposed in 2/3 of the Cu–Cu pairs at 4.81 Å, 1/3 at 5.29 Å and 2/3 at 7.15 Å", "energy_meV_per_magnetic_atom": -100}, {"order": "parallel spins", "energy_meV_per_magnetic_atom": 0}]}, "structure": {"cell": {"a": 4.851, "b": 8.288, "c": 9.094, "beta": 95.29}, "sites": [["Cu", "4e", 0.2482, 0.0751, 0.2503], ["Ge", "4e", 0.2504, 0.7498, 0.4996], ["F", "4e", 0.0712, 0.2402, 0.1227], ["F", "4e", 0.1025, 0.6038, 0.1085], ["F", "4e", 0.1161, 0.5922, 0.6148], ["F", "4e", 0.3835, 0.592, 0.8841], ["F", "4e", 0.3973, 0.6037, 0.3902], ["F", "4e", 0.4286, 0.2402, 0.3787]], "relaxed_in": "r²SCAN", "starting_structure": "a calculated one from the Alexandria database"}, "ground_state": {"method": "r²SCAN", "program": "dft", "energy_above_hull_meV_per_atom": 11}, "notes_on_the_results": {"notes": ["By their coarse meshes of k-points, the list's energies can be several meV off.", "The crystal's structure is within 0.1 Å of space group C2/c.", "The crystal's relaxation began in space group P-31c with 16 atoms in the primitive cell, and didn't keep that symmetry.", "The crystal lies 11 meV per atom above another structure of this formula, one built by analogy with a form of CuSnF₆, in space group P-1.", "The magnetic order is undecided, since the lowest states are too close to rank with confidence. One of them has opposed spins and no net moment, and the values are for another.", "This is the lowest state found from ten collinear starts. The list's distances and energies, per Cu, are from rougher runs with fewer k-points, on the structure to which parallel spins first relaxed. With the two compared states relaxed and with the full k-points, the best other state (spins opposed in 2/3 of the pairs at 4.81 Å, 1/3 at 5.29 Å and 2/3 at 7.15 Å) lies 0.2 meV per Cu higher. The gap depends on the order: in r²SCAN and on the same k-points, another state, with opposed spins and no net moment, has a gap that is 0.11 eV wider. The list leaves out further states, from +16.5 up. In the list, the state at 0 is a metal.", "Parallel spins gain 278 meV per Cu on leaving the crystal's symmetry, under which the electrons share a degenerate level's orbitals equally. That comes from filling some of those orbitals rather than others, together with the distortion, and mostly from the filling if the atoms hardly move.", "The list is from before parallel spins gained 278 meV per Cu, so its differences hold much of that gain, and aren't couplings of the spins.", "Without a U, the gap in r²SCAN of a compound with moments on an open d shell can be several times too narrow."]}}